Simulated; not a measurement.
{"formula": "Ti3S4", "space_group": "Cmmm", "property": "orbital make-up of the electronic states", "method": {"name": "r²SCAN, with Löwdin's projections of the states", "program": "our DFT code", "known_error": "In our tests on 61 crystals, our DFT code and VASP agreed within 0.05 eV on a centre and 1 point on a share nine times in ten, but another choice of orbitals often changes a share by 10 to 60% of itself, and typically moves a centre by 0.1 eV, or by 0.3 for an early metal's d and 0.7 for a metal's p."}, "notes": ["Our DFT code projects the states on free atoms' orbitals, made orthogonal by Löwdin's method, and our own script averages over energy, so counts and shares are approximate.", "A shell's centre is the mean energy of the middle 80% of its filled states, over all its element's atoms, and its marks are the means around their 10% and 90% points. Its count includes its share of the bonds, so a formally empty shell has one too.", "Energies are from the Fermi level, and states are counted down to −17 eV. A shell may have gaps between its marks, so its centre is a mean and needn't be a level. Weight in a distant band can pull a mark far out, and the centre too.", "Densities of states are of both spins, and are converged to about 5%, except beside narrow peaks and in dips. Those at the Fermi level are averaged over about 0.1 eV, so beside a steep edge they take in its tail.", "The rest of the states lies in shells that aren't named, such as most elements' outer s, or in no orbital, as between the atoms. Most metals' empty p shells aren't projected on, so their neighbours' counts and shares take in part of that weight.", "The remaining notes are on the crystal's structure and ground state.", "Without a U, r²SCAN can turn an insulating sulfide or selenide with moments into a metal, as r²SCAN did GaV₄S₈ in our tests, though most such metals had no gap in HSE06 either.", "r²SCAN can give a metal moments that are too large, or that the real one lacks, and can choose the wrong order."], "caution": "The crystal's structure or ground state is in some doubt; see the notes after the results.", "values": {"filled_shells": {"Ti 3d": {"electrons_per_atom": 2.8, "centre_eV": -3.08, "lower_mark_eV": null, "upper_mark_eV": -0.2}, "S 3p": {"electrons_per_atom": 4.7, "centre_eV": -4.71, "lower_mark_eV": -6.5, "upper_mark_eV": -2.9}}, "states_at_the_fermi_level_per_eV_per_atom": 0.58, "mean_states_per_eV_per_atom_in_ranges_from_the_fermi_level": {"−1.5 to 0 eV": 0.36, "−0.3 to 0 eV": 0.6, "0 to 0.3 eV": 0.64, "0 to 1.5 eV": 1.13}, "shares_at_the_fermi_level_percent": {"Ti 3d": 86, "S 3p": 11, "the rest": 4}, "states_at_the_fermi_level_per_eV_per_atom_of_its_element": {"Ti 3d": 1.17, "S 3p": 0.11}}, "structure": {"cell": {"a": 7.068, "b": 9.735, "c": 3.482}, "sites": [["Ti", "2a", 0, 0, 0], ["Ti", "4f", 0.25, 0.25, 0.5], ["S", "4h", 0.2469, 0, 0.5], ["S", "4i", 0, 0.2558, 0]], "relaxed_in": "r²SCAN", "starting_structure": "a calculated one from the Alexandria database"}, "ground_state": {"method": "r²SCAN", "program": "our DFT code", "energy_above_hull_meV_per_atom": 75, "magnetic_order": "ferrimagnetic", "kind_of_order_is_decided_in_this_method": false}, "notes_on_the_results": {"notes": ["Part of Ti 3d lies far down, among the s bands, which pull its lower mark down to −8.1 eV, so that isn't given as a value.", "Within 1.5 eV of the Fermi level the density of states, per eV and atom and averaged over about 0.1 eV, is highest (1.57) at +1.15 eV. Within 1.5 eV of the Fermi level it is lowest (0.11) at the lower end of that range.", "The remaining notes are on the crystal's structure and ground state.", "The crystal lies 75 meV per atom above another structure of this formula, one built by analogy with a form of Ti₃Se₄, in space group P6_3/m.", "The magnetic order is undecided, since the lowest states are too close to rank with confidence. Its opposed Ti moments are equal, as in an antiferromagnet, and it counts as ferrimagnetic only because the cell that was calculated lacks the symmetry that relates their sites in the structure that is given.", "In its magnetic order, a distortion shifts atoms by up to 0.03 Å, which is averaged out in the structure that is given."]}, "run_times": {"this_property": ["Our DFT code, r²SCAN single point with density of states (14 atoms, 180 k-points, 1,254-point k-mesh for the density of states, spin-polarised): 91 s on 16 vCPUs (AMD EPYC)."]}}